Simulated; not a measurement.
{"film": "amorphous In–Ga–Zn oxide (In:Ga:Zn = 1:1:4)", "defect": "an oxygen vacancy", "method": "Plane-wave PAW DFT in VASP 6.6.1, with the potentials In_d, Ga_d_GW, Zn, O and H, at 450 eV, in a periodic amorphous cell of about 72 metal atoms, made self-consistent at the one k-point (¼, ¼, ¼). Each run begins with a rough one in PBEsol, which in a charged cell gives a BRMIX warning, as it starts from neutral atoms. Every run is a single point at a structure that r²SCAN relaxed in our DFT code, in a cell that a learned potential had quenched. A defect's structure is a minimum from a search about one site. It needn't be the lowest there, nor its charge the stable one. The cell has one defect for about 100 O, and a uniform background cancels any charge. Its O are matched to the perfect film's by the least movement, which also names any vacant site, and a distance from the defect is from the nearest of that site and its H. r²SCAN and LAK are meta-GGAs, and HSE06 is a screened hybrid. A shift is a core electron's binding energy, as XPS sees it, less its element's mean in the perfect cell. An initial-state shift has no hole, and is that of the depth of r²SCAN's 1s level, for the metals too. A shift with the hole comes from the cost in total energy of taking an electron from one atom's O 1s, In 3d, Ga 2p or Zn 2p shell and out of the cell, while the valence electrons relax, without spin, and the atoms and the other core electrons are held. That cost less the 1s level's depth is set against its mean over eight O, or two atoms of that metal, drawn at random from the perfect cell, and the difference is added to the initial-state shift. A defect's cell is aligned with the perfect one on the levels of the half of the atoms that lie furthest from the defect. The atoms described are any hydroxyl's O, the nearest metal to any H on metal and, where electrons are trapped, the nearby metal or pair of metals whose spheres gain most s electrons in r²SCAN. Beside an H, those must also match the metals that hold the electrons in our DFT code. If that leaves no O or no metal, the most changed one is added, which is that within 4 Å whose 1s level the defect moves most, up or down. In, Ga and Zn count as bonded to O within 2.65, 2.35 and 2.5 Å, and to H within 2.45, 2.2 and 2.25, and H to O within 1.3.", "film's_making": "The film is modelled by 6 cubic, periodic and stoichiometric cells of 156 atoms, with no surface and no hydrogen of their own. A learned potential cooled each from a melt, at 10 K/ps from 1,900 to 700 K, at no pressure. 2 more of this film's cells were dropped for beginning to crystallise. r²SCAN relaxed the cells to zero pressure, though a cube keeps a shear stress of about 1 GPa, and aged them: it put a vacancy (neutral, and +2) or a proton at each O, or a hydride beside each metal atom, relaxed, undid that and relaxed again, and kept any form that was over 0.04 eV lower with no O–O or metal–metal bond. A wider search can still find lower ones. A sputtered or ALD film isn't made so, and its structure may differ.", "known_errors": "An initial-state shift can have the wrong sign beside a defect: in our first 450 or so defects, r²SCAN's hole added 0.4 to 1.0 eV at a hydroxyl, and took 0.3 to 1.0 eV from a metal with trapped electrons, 0.2 ± 0.1 from a hydride's metal and 0.1 ± 0.2 from an O beside a vacancy. Beside a charged defect that was alone, with no free carriers, the shifts would be roughly 0.2 eV higher for each positive charge and lower for each negative one, which can be 100% of them, and that isn't added. The few drawn atoms leave the zero of the shifts with a hole unsure by about 0.04 eV, or 8% of a shift of 0.5 eV. In five defects' cells, a cutoff of 600 eV or four k-points moved r²SCAN's shifts by at most 0.01 eV, or 2% of their mean size. Between gases, such shifts were within about 5% of those of PySCF with all electrons, though each metal had only two or three gases. No larger cell was tried, and no second code has repeated a film.", "lab_check": "Against hydroxyls' measured O 1s shifts in eight crystalline hydroxides and oxyhydroxides, r²SCAN's were 14% (0.16 eV) off on average, mostly too small, which passes our bar of 25%. LAK's and HSE06's were 12% off. In amorphous InGaZnO₄, ZnGa₂O₄ and ZnAl₂O₄, seven separations of O 1s from a metal's line, less the same in that metal's own oxide, were 92% (0.23 eV) off in r²SCAN, which misses that bar, though the sources themselves scatter by 0.1 to 0.3 eV. The shifts of metal–metal bonds in GaSe and InSe had the right sign and were 33% too small, but are too few for a test. No shift at a vacancy or a hydride was checked.", "series": "XPS shifts: oxygen vacancies in amorphous In–Ga–Zn oxide (In:Ga:Zn = 1:1:4)", "cell": {"name": "cell 6, site 118", "atoms_with_no_defect": "In12 Ga12 Zn48 O84", "side_Å": 12.51, "film's_density_g/cm³": 5.7}, "charge": "0", "metals_about_the_vacant_site_in_the_perfect_film": "In2Zn2", "atoms_within_4_Å_of_the_defect_or_described_below,_by_their_numbers_in_this_cell,_xyz_in_Å": "the vacant site: 0.00 0.00 0.00; In 10: 0.60 1.11 -0.84; Zn 46: -0.37 0.52 1.63; Zn 53: -2.14 0.03 -0.38; O 144: -1.60 -1.23 1.33; O 143: 1.84 -0.71 -1.54; O 128: -1.85 -1.07 -1.99; O 110: 2.58 1.48 0.12; Ga 14: -0.78 -2.82 0.84; In 2: 2.03 -2.29 -0.16; O 84: -0.05 -3.03 -0.90; O 81: -1.63 1.99 1.89; O 89: 1.14 0.82 2.91; Zn 62: 2.74 0.38 1.70; O 115: 0.90 -2.70 1.58; O 86: 0.45 1.32 -2.97; O 107: -0.33 3.19 -0.99; O 138: -2.55 1.48 -1.76; Ga 18: -0.72 -2.39 -2.59; Zn 34: -1.46 3.38 0.54; Zn 55: 1.42 -0.31 -3.47; Zn 51: 3.62 0.11 -1.12; O 88: 3.59 -1.10 0.54", "about_this_form": ["In r²SCAN this form's highest filled level lies 0.3 to 0.7 eV under the conduction edge. "], "atoms": [{"line": "O 1s of atom 84", "is": "the most changed O within 4 Å", "neighbours_(and_how_many_O_each_metal_has)": "Ga at 1.90 Å (4 O), Ga at 1.93 Å (4 O), Zn at 2.04 Å (4 O), In at 2.33 Å (5 O)", "from_the_defect_Å": 3.16, "in_the_perfect_film": "Ga at 1.88 Å (4 O), Zn at 1.95 Å (4 O), In at 2.16 Å (6 O)", "moved_from_there_Å": 0.2, "initial-state_shift_in_r²SCAN_eV": 0.68, "of_which_the_change_from_the_perfect_film_eV": 0.8, "shift_with_the_hole_eV": {"r²SCAN": 0.7, "LAK": 0.73, "HSE06": 0.73}}, {"line": "In 3d of atom 10", "is": "a metal with a share of the trapped electrons", "neighbours": "O at 2.15, 2.23, 2.29 and 2.31 Å; nearest metal Zn at 2.72 Å", "from_the_defect_Å": 1.51, "in_the_perfect_film": "O at 2.08, 2.11, 2.13, 2.19 and 2.27 Å; nearest metal Zn at 3.03 Å", "moved_from_there_Å": 0.62, "s_electrons_gained_in_r²SCAN": 0.13, "initial-state_shift_in_r²SCAN_eV": -0.03, "of_which_the_change_from_the_perfect_film_eV": 0.27, "shift_with_the_hole_eV": {"r²SCAN": -0.61, "LAK": -0.63, "HSE06": -0.68}}, {"line": "Zn 2p of atom 46", "is": "a metal with a share of the trapped electrons", "neighbours": "O at 1.95, 2.00 and 2.15 Å; nearest metal In at 2.72 Å", "from_the_defect_Å": 1.75, "in_the_perfect_film": "O at 1.97, 1.98, 1.99 and 2.09 Å; nearest metal Zn at 2.89 Å", "moved_from_there_Å": 0.33, "s_electrons_gained_in_r²SCAN": 0.06, "initial-state_shift_in_r²SCAN_eV": 0.89, "of_which_the_change_from_the_perfect_film_eV": 0.93, "shift_with_the_hole_eV": {"r²SCAN": 0.26, "LAK": 0.22, "HSE06": 0.24}}], "other_atoms_within_4_Å": {"columns": "the atom (and its neighbours), its distance from the defect in Å, its initial-state shift in r²SCAN, and the change in that from the perfect film, in eV", "rows": ["Zn 53 (4 O, was 5 O) 2.18 0.73 0.56", "O 144 (GaZn3) 2.41 0.65 0.72", "O 143 (In2Zn2) 2.50 -0.49 0.16", "O 128 (In2GaZn) 2.92 0.24 0.23", "O 110 (In2Zn2) 2.97 -0.23 -0.01", "Ga 14 (4 O) 3.04 0.52 0.57", "In 2 (5 O, was 6 O) 3.07 0.24 0.43", "O 81 (GaZn2) 3.19 -0.16 0.07", "O 89 (In2Zn2) 3.23 0.26 0.14", "Zn 62 (4 O) 3.25 0.49 0.16", "O 115 (InGaZn) 3.26 0.20 0.56", "O 86 (In2Zn2) 3.28 -0.31 -0.13", "O 107 (In2Zn2) 3.36 -0.21 -0.21", "O 138 (In2Zn2) 3.44 -0.37 -0.03", "Ga 18 (4 O) 3.60 0.11 -0.07", "Zn 34 (4 O) 3.72 -0.10 -0.04", "Zn 55 (4 O) 3.76 -0.33 -0.19", "Zn 51 (5 O) 3.79 -0.39 0.18", "O 88 (InZn3) 3.80 -0.04 0.27"]}, "initial-state_shifts_in_r²SCAN_of_the_cell's_83_O": {"mean_change_from_the_perfect_film_of_the_12_within_4_Å_eV": 0.21, "greatest_eV": {"here": 0.94, "at_the_same_sites_in_the_perfect_film": 0.64}, "number_over_+0.8_eV": {"here": 1, "at_the_same_sites_in_the_perfect_film": 0}}, "mean_seconds_for_one_hole_on_16_vCPUs,_with_the_last_two_starting_from_r²SCAN's_orbitals": {"the start in PBEsol": 218, "r²SCAN": 405, "LAK": 481, "HSE06": 2369}, "run_times": ["r²SCAN ground state, with core levels and field gradients, in VASP, 2 runs (155 to 156 atoms): 551 to 728 s each on 16 vCPUs (AMD EPYC, Intel Xeon).", "single points with a core hole in r²SCAN, then LAK, then HSE06, in VASP, 3 runs (155 atoms): 3,214 to 3,744 s each on 16 vCPUs (AMD EPYC, Intel Xeon).", "LAK ground state, with core levels and field gradients, in VASP (155 atoms): 633 s on 16 vCPUs (Intel Xeon).", "HSE06 ground state, with core levels and field gradients, in VASP (155 atoms): 3,738 s on 16 vCPUs (AMD EPYC)."]}